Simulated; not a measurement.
{"formula": "Ag2MgSiTe4", "space_group": "I-42m", "property": "self-trapping of a carrier as a small polaron", "of": {"carrier": "hole"}, "method": {"name": "r²SCAN+rVV10 supercell at one k-point, searched from several distortions in PBEsol, with the carrier's self-interaction avoided by taking its energy from an orbital of the distorted, neutral cell and its forces from a run with a twentieth of it", "program": "VASP 6.6.1, with our DFT code for the permittivities", "known_error": "In 34 cases in oxides and halides, of which only three were free holes, it agreed with measurement on whether a carrier traps itself."}, "notes": ["A starting distortion around a single atom was calculated for Te and Ag, and for no other element.", "The values leave out spin–orbit coupling.", "The remaining notes are on the crystal's structure and ground state.", "r²SCAN+rVV10 puts Cu's and Ag's filled d levels too high, so such a compound's gap is typically 0.6 to 1.1 eV too narrow, and can close.", "With spin–orbit coupling a gap in r²SCAN+rVV10 is usually too narrow, so it needn't be nearer the real one than the gap without."], "values": {"trapping_energy_eV": 0.0}, "structure": {"cell": {"a": 6.27, "c": 12.535}, "sites": [["Ag", "4d", 0, 0.5, 0.25], ["Mg", "2a", 0, 0, 0], ["Si", "2b", 0, 0, 0.5], ["Te", "8i", 0.2297, 0.2297, 0.3799]], "relaxed_in": "r²SCAN+rVV10", "starting_structure": "a calculated one, made by putting other elements into a structure from the Materials Project or the Crystallography Open Database and relaxing it with the learned potential PET-OMat"}, "ground_state": {"method": "r²SCAN+rVV10", "program": "our DFT code", "energy_above_hull_meV_per_atom": 30, "magnetic_order": "none"}, "notes_on_the_results": {"notes": ["The supercell has 48 atoms, and its images lie 11.7 Å apart. In that cell, at one mean-value k-point, away from Γ, VASP relaxed four starting distortions with PBEsol, in which none bound the hole, and then the likeliest of them with r²SCAN+rVV10. In r²SCAN+rVV10, at that k-point, the undistorted cell's highest filled orbital is 66% on Te and 34% on Ag, counting only what lies within spheres about the atoms.", "No self-trapped hole was found. From the likeliest starting structure it spread too far to count as localised in both functionals, even when the forces that it exerts on the atoms were artificially increased. So the trapping energy is given as 0. A large polaron, wider than the cell, isn't ruled out."]}, "run_times": {"this_property": ["Our DFT code, r²SCAN single point, 2 runs (8 atoms): 10 s (36 k-points) and 12 s (147 k-points) on 4 vCPUs (AMD EPYC).", "Our DFT code, r²SCAN single point with band energies, 2 runs (8 atoms, 36 k-points): 12 s (bands at 17 k-points) and 16 s (bands at 39 k-points) on 4 vCPUs (AMD EPYC).", "Our DFT code, r²SCAN DFPT Γ-point phonons, permittivity and Born charges with their ground state (8 atoms, 5×5×5 k-mesh, 7×7×7 k-mesh for the density and further k-points of its own for the field's response): 4.6 min on 4 vCPUs (Intel Xeon 6975P-C)."]}}